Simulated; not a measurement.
{"series": "Permittivity and gap: rutile TiO₂ with 2 Al for Ti and 1 O vacancy in 16 formula units, in the lowest arrangement found, as a (110) film strained towards the lattice of SnO₂", "what_changes": "the share of the misfit", "about": "These values are gathered from the members' own records, and the series may have further members that aren't given here. A pair of members is compared in the methods that have both. The methods disagree on it if two put it in opposite orders, each by more than any stated margin, and it's otherwise too close to tell if one is within that margin. Signs are counted likewise. A percentage is null where the mean size is within the margin. Agreement between methods doesn't show that they're right.", "quantities": [{"methods_and_checks": ["DFT in VASP at 0 K, in small ordered cells, from structures that the learned potential PET-MAD proposed. Each functional has its own relaxations. A ferroelectric cell's permittivity is that of one frozen domain. So a dopant or strain that makes it more polar can lower it here, and yet raise it at room temperature, by bringing the Curie point nearer. No such permittivity has a check against measurements. Of the checks against measurements that bear on such cells, r²SCAN+rVV10 passed 1 and missed 4, as the members' records say. It missed the check of changes with doping and alloying. A doped cell is one arrangement in one shape of cell, either of which can decide the sign of a change. Undoped rutile TiO₂ is much too soft here. Its permittivity in r²SCAN+rVV10 is about 270 along a and 440 along c, against a measured 90 and 167 at room temperature, and 115 and 251 at 4 K (Samara and Peercy). So it probably turns polar too readily with strain or dopants. In PBEsol even the stress-free crystal distorts, by its vibration at (½, ½, ¼), which the real one doesn't."], "members": [{"member": "0%", "note": "By formal charges, its ions' shifts give a polarisation in µC/cm² of 7.6 in r²SCAN+rVV10, 10.4 in PBEsol and 7.9 in the LDA. Its own record lists a doubt.", "r²SCAN+rVV10": 7.8, "PBEsol": 6.3, "LDA": 9.8}, {"member": "50%", "note": "Its own record lists a doubt."}, {"member": "100%", "note": "By formal charges, its ions' shifts give a polarisation in µC/cm² of 7.9 in r²SCAN+rVV10, 8.9 in PBEsol and 6.6 in the LDA. Its own record lists a doubt."}]}, {"methods_and_checks": ["DFT in VASP at 0 K, in small ordered cells, from structures that the learned potential PET-MAD proposed. Each functional has its own relaxations. A ferroelectric cell's permittivity is that of one frozen domain. So a dopant or strain that makes it more polar can lower it here, and yet raise it at room temperature, by bringing the Curie point nearer. No such permittivity has a check against measurements. Of the checks against measurements that bear on such cells, r²SCAN+rVV10 passed 1 and missed 4, as the members' records say. It missed the check of changes with doping and alloying. A doped cell is one arrangement in one shape of cell, either of which can decide the sign of a change. Undoped rutile TiO₂ is much too soft here. Its permittivity in r²SCAN+rVV10 is about 270 along a and 440 along c, against a measured 90 and 167 at room temperature, and 115 and 251 at 4 K (Samara and Peercy). So it probably turns polar too readily with strain or dopants. In PBEsol even the stress-free crystal distorts, by its vibration at (½, ½, ¼), which the real one doesn't."], "members": [{"member": "0%", "note": "By formal charges, its ions' shifts give a polarisation in µC/cm² of 7.6 in r²SCAN+rVV10, 10.4 in PBEsol and 7.9 in the LDA. Its own record lists a doubt.", "r²SCAN+rVV10": 2.7, "PBEsol": 5.8, "LDA": 5.0}, {"member": "50%", "note": "Its own record lists a doubt."}, {"member": "100%", "note": "By formal charges, its ions' shifts give a polarisation in µC/cm² of 7.9 in r²SCAN+rVV10, 8.9 in PBEsol and 6.6 in the LDA. Its own record lists a doubt.", "LDA": 7.0}]}, {"quantity": "the permittivity between fields of ±1 MV/cm normal to the film", "methods_and_checks": ["DFT in VASP at 0 K, in small ordered cells, from structures that the learned potential PET-MAD proposed. Each functional has its own relaxations. Of the checks against measurements that bear on such cells, r²SCAN+rVV10 passed none and missed 1, as the members' records say. A doped cell is one arrangement in one shape of cell, either of which can decide the sign of a change."], "members": [{"member": "0%", "note": "Its own record lists a doubt.", "r²SCAN+rVV10": 102.0, "PBEsol": 126.0, "LDA": 88.1}, {"member": "50%", "note": "Its own record lists a doubt."}, {"member": "100%", "note": "Its own record lists a doubt."}]}, {"quantity": "the gap, in eV", "methods_and_checks": ["DFT in VASP at 0 K, in small ordered cells, from structures that the learned potential PET-MAD proposed. Each functional has its own relaxations, but for the hybrids and any G₀W₀, which are on the r²SCAN+rVV10 structures. Of the checks against measurements that bear on such cells, HSE06 passed 1 and missed none, as the members' records say. A doped cell is one arrangement in one shape of cell, either of which can decide the sign of a change."], "members": [{"member": "0%", "note": "Its own record lists a doubt.", "r²SCAN+rVV10": 2.31, "PBEsol": 2.01, "LDA": 1.93, "HSE06": 3.51, "dielectric-dependent hybrid": 3.3}, {"member": "50%", "note": "Its own record lists a doubt.", "r²SCAN+rVV10": 2.34, "PBEsol": 2.03, "LDA": 1.93, "HSE06": 3.55, "dielectric-dependent hybrid": 3.38}, {"member": "100%", "note": "Its own record lists a doubt.", "r²SCAN+rVV10": 2.51, "PBEsol": 2.24, "LDA": 2.09, "HSE06": 3.7, "dielectric-dependent hybrid": 3.64}], "agreement": {"margin": 0.02, "all methods": {"on_each_member's_sign": {"agree": 3, "disagree": 0}, "on_each_pair's_order": {"agree": 2, "disagree": 0, "too_close_to_tell": 1}}, "PBEsol against r²SCAN+rVV10": {"on_each_member's_sign": {"agree": 3, "disagree": 0}, "on_each_pair's_order": {"agree": 2, "disagree": 0, "too_close_to_tell": 1}, "mean_difference": -0.293, "mean_absolute_difference_as_percent_of_the_mean_size": 12.3, "mean_absolute_difference_in_changes_between_members_as_percent_of_their_mean_size": 20.0}, "LDA against r²SCAN+rVV10": {"on_each_member's_sign": {"agree": 3, "disagree": 0}, "on_each_pair's_order": {"agree": 2, "disagree": 0, "too_close_to_tell": 1}, "mean_difference": -0.403, "mean_absolute_difference_as_percent_of_the_mean_size": 16.9, "mean_absolute_difference_in_changes_between_members_as_percent_of_their_mean_size": 20.0}, "HSE06 against r²SCAN+rVV10": {"on_each_member's_sign": {"agree": 3, "disagree": 0}, "on_each_pair's_order": {"agree": 3, "disagree": 0}, "mean_difference": 1.2, "mean_absolute_difference_as_percent_of_the_mean_size": 50.3, "mean_absolute_difference_in_changes_between_members_as_percent_of_their_mean_size": 10.0}, "dielectric-dependent hybrid against r²SCAN+rVV10": {"on_each_member's_sign": {"agree": 3, "disagree": 0}, "on_each_pair's_order": {"agree": 3, "disagree": 0}, "mean_difference": 1.05, "mean_absolute_difference_as_percent_of_the_mean_size": 44.1, "mean_absolute_difference_in_changes_between_members_as_percent_of_their_mean_size": 70.0}}}]}